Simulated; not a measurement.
{"formula": "Sr6MgRu2O12", "space_group": "C2/m", "property": "lattice thermal conductivity", "of": {"temperature_K": 300}, "method": {"name": "the phonons' Boltzmann equation with three-phonon, four-phonon and isotope scattering but none by spins, and wave-like tunnelling between branches, on forces from r²SCAN", "program": "The DFT code, phono3py 4.13 and FourPhonon 1.3, with our own scripts for the force constants", "known_error": "In our test of r²SCAN near 300 K on 44 crystals that are bonded in three dimensions, it lay typically 13% above single crystals' measured values and 50% above polycrystals', and one in ten was off by a factor of 2. None of those was a metal or a magnet, or held hydrogen."}, "notes": ["The crystal is taken as perfectly ordered, and any mixing of its elements on one kind of site, as in a solid solution, would usually lower the conductivity, and greatly if their masses differ widely.", "The conductivity is a mean over directions, for the perfect lattice as it is at 0 K, whether or not that survives to this temperature.", "The force constants were fitted to the forces in 70 randomly displaced supercells, with Born charges found by perturbation theory with PBEsol+U, on the crystal as relaxed in that, with a U of 3.5 eV on Ru.", "The forces are those of the antiferromagnetic state that was calculated, at 0 K. Heat that the spins carry is left out, and so is their scattering of phonons. That scattering would lower the lattice's part, above all where the spins are disordered. In our test at 300 K, MnF₂, MnO and MnTe, and NiO and Fe₂O₃ with a U, came out at 0.7 to 1.4 times their measured conductivities, but Cr₂O₃ at 3.4 times.", "The strongest bonds set the cubic forces' share, which says little of a loosely held atom.", "The carriers' medians are weighted by the heat that each mode carries, and that of the free path needn't be the product of the other two. These medians follow whichever modes still carry the heat, so more scattering can raise them.", "Branches are counted from the lowest at each wavevector.", "The phonons' mesh has 294 wavevectors, and a listed mode's share of the heat is that of all its equivalent wavevectors together. The modes nearest Γ also stand for the longer waves that the mesh misses, so their shares, and those of the lowest frequencies, depend on the mesh.", "Tunnelling between branches is in the conductivity, and is left out of the shares of the heat and of the medians.", "This cell is nearly made up of copies of a smaller one, whose branches it folds together, so tunnelling's share isn't settled. In our test, on structures that a learned potential relaxed and with its forces, practically pure MgO, Si and AlN in cells of 16 to 64 atoms got 11 to 25% less conductivity than in their own cells, and up to 22% of it counted as tunnelling, against under 1%.", "An element's sites are numbered in the order in which the structure lists them.", "The heat capacity and the diffusivity too are the vibrations' alone.", "Wavevectors q are in the reciprocal axes of the conventional cell.", "The remaining notes are on the crystal's structure and ground state.", "r²SCAN can choose the wrong magnetic order, or give one to a crystal that really has none."], "caution": "The crystal's structure or ground state is in some doubt; see the notes after the results.", "values": {"conductivity_W_per_m_K": 3.4, "conductivity_by_axis_W_per_m_K": {"a": 3.2, "b": 3.7, "c": 3.4}, "isotopically_pure_conductivity_W_per_m_K": 3.4, "conductivity_in_100_nm_grains_W_per_m_K": 2.5, "conductivity_by_axis_within_one_100_nm_grain_W_per_m_K": {"a": 2.3, "b": 2.9, "c": 2.3}, "frequency_below_which_heat_is_carried_in_100_nm_grains_cm-1": {"50%": 70, "90%": 379}, "percent_of_heat_by_the_lowest_three_branches_in_100_nm_grains": 60, "lattice_thermal_diffusivity_mm2_per_s": 1.4, "isochoric_heat_capacity_MJ_per_m3_K": 2.46, "heat_carriers": {"median_free_path_nm": 30, "median_speed_km_per_s": 3.3, "median_lifetime_ps": 9.5, "percent_of_heat_capacity_that_carries_half_the_heat": 0.49}, "frequency_below_which_heat_is_carried_cm-1": {"50%": 53, "90%": 246}, "percent_of_heat_by_frequency_cm-1": {"0 to 50": 41, "50 to 100": 34, "100 to 150": 8, "150 to 200": 5, "200 to 250": 2, "250 to 300": 1, "300 to 350": 1, "350 to 400": 2, "400 to 450": 1, "over 450": 5}, "percent_of_heat_by_branch": {"1": 21, "2": 32, "3": 19, "4": 1, "5": 2, "6": 1, "7 to 63": 24}, "modes_that_carry_the_most_heat": [{"branch": 3, "at": "q = (1/3, 0, −1/7)", "equivalent_wavevectors": 2, "frequency_cm-1": 50, "speed_km_per_s": 6.0, "lifetime_ps": 20, "percent_of_heat": 4.0}, {"branch": 3, "at": "q = (1/3, 0, 0)", "equivalent_wavevectors": 2, "frequency_cm-1": 45, "speed_km_per_s": 5.9, "lifetime_ps": 20, "percent_of_heat": 3.8}, {"branch": 2, "at": "q = (0, 0, 1/7)", "equivalent_wavevectors": 2, "frequency_cm-1": 26, "speed_km_per_s": 3.4, "lifetime_ps": 53, "percent_of_heat": 3.2}, {"branch": 3, "at": "q = (0, 0, 1/7)", "equivalent_wavevectors": 2, "frequency_cm-1": 48, "speed_km_per_s": 6.2, "lifetime_ps": 15, "percent_of_heat": 3.2}, {"branch": 1, "at": "q = (0, 0, 1/7)", "equivalent_wavevectors": 2, "frequency_cm-1": 25, "speed_km_per_s": 3.3, "lifetime_ps": 52, "percent_of_heat": 3.1}, {"branch": 2, "at": "q = (1/3, 0, 0)", "equivalent_wavevectors": 2, "frequency_cm-1": 28, "speed_km_per_s": 3.7, "lifetime_ps": 38, "percent_of_heat": 2.9}, {"branch": 3, "at": "q = (0, 1/7, 0)", "equivalent_wavevectors": 2, "frequency_cm-1": 52, "speed_km_per_s": 5.7, "lifetime_ps": 12, "percent_of_heat": 2.8}, {"branch": 2, "at": "q = (0, 1/7, 1/7)", "equivalent_wavevectors": 4, "frequency_cm-1": 42, "speed_km_per_s": 3.5, "lifetime_ps": 20, "percent_of_heat": 2.7}], "heat_capacity_weighted_anharmonic_linewidth_percent_of_frequency": 3.0, "cubic_forces_at_classical_thermal_displacements_percent_of_harmonic": 15, "four_phonon_percent_of_heat_carrying_phonons_scattering": 13, "tunnelling_percent_of_conductivity": null}, "structure": {"cell": {"a": 16.541, "b": 5.516, "c": 6.903, "beta": 113.54}, "sites": [["Sr", "4i", 0.1128, 0, 0.7081], ["Sr", "4i", 0.2084, 0, 0.2913], ["Sr", "4i", 0.4512, 0, 0.7107], ["Mg", "2a", 0, 0, 0], ["Ru", "4i", 0.334, 0, 0.001], ["O", "4e", 0.25, 0.25, 0], ["O", "4i", 0.057, 0, 0.3317], ["O", "4i", 0.281, 0, 0.6839], ["O", "4i", 0.3853, 0, 0.315], ["O", "8j", 0.086, 0.2585, -0.0002]], "relaxed_in": "r²SCAN", "starting_structure": "a guess, made by putting other elements into another crystal's structure, and relaxing or resizing it with learned potentials"}, "ground_state": {"method": "r²SCAN", "program": "dft", "energy_above_hull_meV_per_atom": 0, "magnetic_order": "antiferromagnetic"}, "notes_on_the_results": {"notes": ["The conductivity would be 20% higher without four-phonon scattering, and unchanged in the relaxation-time approximation.", "Our own correction for the longest sound waves, which phono3py's mesh samples poorly, gives 16% of the conductivity.", "The grains' walls are taken to scatter every phonon. The conductivity in grains includes 0.48 W/(m K) of tunnelling, which was calculated again with the walls' scattering added to the modes' widths. The values by axis within one grain include tunnelling.", "Tunnelling isn't calculated again for the mean values without four-phonon scattering and with one isotope of each element, but is held at 0.48 W/(m K).", "By the fitted force constants, the lowest optical mode at Γ is 86 cm⁻¹, moving the atoms mostly along b, with 76% of its kinetic energy on Sr (76% on Sr3) and 24% on O (17% on O2); and the lowest mode of the waves that double the cell, at the zone-boundary point q = (1, 0, 0), is 65 cm⁻¹, moving the atoms mostly along c, with 53% of its kinetic energy on Sr (38% on Sr2), 26% on Ru and 20% on O. A mode can be low because its atoms are heavy, so these shares needn't show which atom is held most loosely.", "A separate calculation of its harmonic spectrum, by frozen waves, found no imaginary mode at its own wavevectors.", "The remaining notes are on the crystal's structure and ground state.", "Without a U, the gap in r²SCAN of a compound with moments on an open d shell can be several times too narrow.", "The ground state leaves out spin–orbit coupling, which is strong on Ru, and can change or remove the moments, and with them the order and any gap."]}, "run_times": {"this_property": ["Drawing of randomly displaced supercells: 2 s on 4 vCPUs (AMD EPYC).", "r²SCAN single point, 74 runs (spin-polarised): from 18 s (63 atoms, 6 k-points) to 82 s (105 atoms, 12 k-points) on 16 vCPUs (AMD EPYC), summing to 46 min.", "PBEsol+U single point (21 atoms, 32 k-points, spin-polarised): 27 s on 4 vCPUs (AMD EPYC).", "PBEsol+U single point (21 atoms, 144 k-points, spin-polarised): 24 s on 16 vCPUs (AMD EPYC).", "PBEsol+U relaxation (21 atoms, 32 k-points, spin-polarised, 5 steps): 17 s on 16 vCPUs (AMD EPYC).", "PBEsol+U single point with band energies, 3 runs (21 atoms, 144 k-points, spin-polarised): from 29 s (bands at 10 k-points) to 43 s (bands at 86 k-points) on 16 vCPUs (AMD EPYC), summing to 1.8 min.", "PBEsol+U DFPT permittivity and Born charges with their ground state (21 atoms, 72 k-points, further k-points of its own for the field's response, spin-polarised): 91 s on 16 vCPUs (AMD EPYC).", "phono3py and FourPhonon, phonon Boltzmann transport with three-phonon scattering and randomly sampled four-phonon processes, after a fit of force constants to given forces (21 atoms, 294 three-phonon q-points): 5.2 min on 16 vCPUs (Intel Xeon).", "Together these used 15 vCPU-hours."]}}